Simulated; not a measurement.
{"formula": "Mg2ZnGa", "space_group": "P4/mmm", "property": "plasma frequency and Fermi velocity", "method": {"name": "r²SCAN", "program": "The DFT code and BoltzTraP2 26.3.1", "known_error": "In our tests on 28 metals, its plasma frequencies missed the measured ones by 13% in the median and were mostly too high, most of all in the magnets Fe and FeSn, at 1.7 and 2.6 times the measured."}, "notes": ["BoltzTraP2 interpolated the bands from 648 irreducible k-points. The sums over the Fermi surface are at 300 K, without spin–orbit coupling. The plasma frequency is Drude's, unscreened. All electrons are taken to have one mean free path λ, which isn't calculated. Correlations that make electrons heavier are left out."], "structure": {"cell": {"a": 4.246, "c": 3.971}, "sites": [["Mg", "2e", 0, 0.5, 0.5], ["Zn", "1a", 0, 0, 0], ["Ga", "1c", 0.5, 0.5, 0]], "relaxed_in": "r²SCAN", "starting_structure": "a calculated one from the Alexandria database"}, "values": {"plasma_frequency_eV": 8.97, "rms_fermi_velocity_1e5_m_per_s": 13.0, "resistivity_times_mean_free_path_1e-16_ohm_m2": 8.31, "lowest_plasma_frequency_eV": 8.83, "highest_plasma_frequency_eV": 9.25, "resistivity_times_mean_free_path_along_best_axis_1e-16_ohm_m2": 7.71, "resistivity_times_mean_free_path_along_worst_axis_1e-16_ohm_m2": 8.64}, "ground_state": {"method": "r²SCAN", "program": "dft", "energy_above_hull_meV_per_atom": 73, "magnetic_order": "none"}, "notes_on_the_results": {"notes": ["The plasma frequency is 8.83 eV in the ab plane and 9.25 along c, with a root mean square of 8.97. On their own k-mesh, these sums have 0.33 states per eV and atom at the Fermi level.", "The resistivity times λ is 8.64 × 10⁻¹⁶ Ω m² in the ab plane and 7.71 along c, with a harmonic mean of 8.31.", "The remaining notes are on the crystal's structure and ground state.", "Another structure of this formula, one from Alexandria in space group P2_1/m, lies 43 meV per atom below the crystal."]}, "run_times": {"this_property": ["r²SCAN single point with band energies, 5 runs (4 atoms, 588 k-points): from 10 s (bands at 105 k-points) to 15 s (bands at 648 k-points) on 4 vCPUs (Intel Xeon), summing to 60 s.", "BoltzTraP2, band interpolation and Boltzmann transport, 3 runs (4 atoms, 6 bands): from 10 s (270 irreducible k-points) to 16 s (648 irreducible k-points) on 4 vCPUs (AMD EPYC), summing to 38 s.", "Together these used 6.5 vCPU-minutes."]}}